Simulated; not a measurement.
{"material": "amorphous Hf₉₀Al₅La₅ oxynitride with 50% N", "nominal_atomic_percent": {"Al": 1.95, "Hf": 35.16, "La": 1.95, "N": 30.47, "O": 30.47}, "how_its_cells_were_made": "The learned potential PET-MAD-S 1.6 cooled 6 melts of about 100 atoms (starting temperature 4400 to 4500 K) at 96 to 99 K/ps, with its pressure corrected to DFT's, to 45% of their starting temperature, and then to 300 K in a few ps. VASP, in r²SCAN+rVV10 without spin, then relaxed each glass's atoms and volume at 0 K. Springs kept the hot anions from pairing. So fast a quench leaves more disorder than a real glass has, and the composition may really crystallise or unmix.", "cell": "Number 1 of 6. One cell's values scatter about the glass's.", "atoms_in_the_cell": {"Al": 2, "Hf": 35, "La": 2, "N": 30, "O": 31}, "structure": {"method": "A learned potential's quench, last relaxed in r²SCAN+rVV10 by our DFT code.", "cubic_cell_side_angstrom": 10.943, "positions_angstrom": {"Al": [[5.4, 9.36, 8.92], [6.94, 8.89, 6.53]], "Hf": [[7.27, 6.57, 8.84], [10.93, 6.13, 7.04], [5.41, 2.61, 1.31], [9.3, 8.16, 4.97], [0.34, 6.16, 3.21], [9.59, 1.87, 0.29], [3.28, 0.66, 3.78], [4.25, 4.62, 10.12], [4.68, 10.07, 1.01], [7.99, 2.42, 3.31], [9.27, 0.22, 8.47], [5.61, 0.87, 6.22], [2.38, 8.05, 4.71], [5.64, 6.48, 1.15], [10.51, 8.07, 10.45], [5.81, 8.53, 3.87], [10.09, 3.37, 8.42], [0.05, 3.2, 4.6], [2.29, 7.49, 1.17], [5.14, 6.14, 6.44], [1.72, 1.13, 6.54], [0.72, 9.34, 7.58], [8.93, 0.6, 5.57], [2.82, 7.14, 8.74], [7.64, 3.69, 6.35], [7.46, 5.66, 3.82], [1.72, 2.57, 1.83], [7.69, 10.38, 0.84], [6.85, 2.16, 9.05], [8.33, 4.7, 0.03], [2.43, 4.16, 7.17], [8.59, 7.46, 1.63], [1.18, 10.9, 10.3], [0.93, 5.05, 10.56], [3.85, 1.08, 9.1]], "La": [[4.1, 4.53, 3.58], [10.91, 10.71, 3.04]], "N": [[8.04, 3.79, 9.14], [1.48, 1.72, 3.87], [7.51, 5.73, 1.7], [8.15, 0.68, 10.09], [8.82, 1.95, 7.33], [2.06, 10.92, 8.33], [0.9, 4.85, 8.47], [6.95, 8.65, 2.04], [7.27, 7.58, 5.18], [6.0, 5.86, 10.15], [5.44, 0.2, 8.26], [8.85, 6.83, 10.31], [0.76, 2.89, 6.53], [2.75, 6.23, 10.57], [9.8, 1.64, 4.12], [3.68, 2.04, 2.24], [10.61, 9.8, 9.29], [3.71, 1.14, 5.65], [5.1, 2.61, 10.1], [4.66, 4.7, 1.21], [10.21, 3.85, 10.74], [2.36, 6.77, 3.11], [9.25, 6.8, 3.43], [0.01, 10.78, 6.39], [6.18, 8.02, 7.92], [3.93, 5.54, 8.12], [8.67, 4.06, 4.43], [7.17, 1.62, 5.01], [0.27, 6.65, 1.08], [0.52, 1.13, 1.0]], "O": [[6.09, 9.59, 10.55], [9.46, 9.23, 0.91], [4.58, 10.06, 3.04], [6.18, 3.36, 3.01], [3.41, 5.05, 5.68], [2.22, 3.61, 0.09], [6.03, 4.78, 5.18], [4.32, 7.72, 5.29], [0.72, 7.39, 8.93], [5.51, 6.54, 3.27], [3.78, 8.74, 9.19], [1.86, 7.7, 6.74], [0.33, 8.02, 4.35], [0.75, 4.15, 2.81], [6.07, 2.65, 7.25], [1.35, 9.16, 0.45], [9.96, 7.87, 6.89], [2.17, 9.88, 3.98], [5.97, 9.93, 5.47], [10.68, 1.55, 9.37], [8.18, 10.07, 7.05], [4.24, 8.11, 1.18], [6.87, 5.41, 7.31], [0.49, 5.39, 5.24], [6.08, 0.62, 1.37], [8.98, 9.93, 4.25], [7.88, 2.97, 1.06], [3.06, 2.53, 7.99], [9.43, 4.84, 7.08], [3.29, 0.16, 10.86], [8.78, 0.77, 1.9]]}}, "density": {"method": "The volume that VASP's r²SCAN+rVV10 gave after the learned potential's quench.", "known_error": "It was 4% from the measured density (root mean square) in 45 oxide glasses and dense films.", "g_per_cm3": 9.5}, "thermal_conductivity": {"method": "Calculated by the harmonic theory of Allen and Feldman, in r²SCAN+rVV10 without spin, by our plane-wave PAW DFT code. That relaxed the cell's atoms again at its volume, to 0.003 eV/Å, and found its force constants by perturbation theory, at 500 eV and Γ. They were interpolated to 4×4×4 wavevectors, with the long-ranged forces of the Born charges. A mode's diffusivity sums its couplings to the others by the heat flux, and we gave that sum's delta function a Gaussian's standard deviation of 1.1 meV, which is four spacings of the lower half of the modes. The modes have Bose–Einstein statistics, and the structure is frozen at every temperature. Anharmonicity, the long free paths of sound waves, any electrons' heat and a film's interfaces are left out.", "known_error": "It usually reads low, and it failed its check on films. For about 55 bulk oxide glasses at room temperature, it gave a median 0.8 of the measured value, and 0.65 to 1.1 for eight in ten. About a quarter of those were measured as diffusivities, which we multiplied by our own heat capacities. For 19 oxide and nitride films the median was 0.8 too, but that range was 0.5 to 1.6, and it predicted the changes between one laboratory's films no better than assuming none. In–Zn and In–Ga–Zn oxides read 0.45 to 0.75, and no oxide of Hf or Zr could be checked. Other temperatures are nearly unchecked, and the cold values can be much lower still, as Si₃N₄'s was at 100 K.", "at_300_k_w_per_m_k": 0.78, "along_x_y_and_z_at_300_k_w_per_m_k": [0.788, 0.79, 0.76], "by_temperature_w_per_m_k": {"100 K": 0.406, "150 K": 0.538, "200 K": 0.642, "250 K": 0.721, "300 K": 0.78, "400 K": 0.854, "500 K": 0.896, "600 K": 0.922}}, "dielectric_response": {"method": "Perturbation theory in r²SCAN+rVV10 by our DFT code, on a shifted 2×2×2 mesh, with the ions' part from the harmonic modes at Γ. One soft mode can dominate that part in a cell.", "known_error": "These weren't themselves checked against measurements. In 356 oxide cells both constants were a median 2% above those of a method in VASP, whose static constant erred by about 25% against measured oxides. That one was 1.6 to 1.8 times too high for five of nine films with much La or Zr, and only 0.4 to 0.6 of the four highest measured constants, those of Nb₂O₅, SrTa₂O₆, LaLuO₃ and a bismuth borate.", "electronic_dielectric_constant": 5.79, "static_dielectric_constant": 23.7, "mean_born_charges_e": {"Al": 3.02, "Hf": 4.77, "La": 4.29, "N": -3.25, "O": -2.71}}, "run_times": ["r²SCAN+rVV10 relaxation, perturbation theory with a field and Allen–Feldman sums in our DFT code (100 atoms): 911 s on 16 vCPUs (AMD EPYC)."]}